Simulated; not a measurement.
{"material": "amorphous AlGaO₃ on monolayer WS₂", "family": "amorphous insulators on monolayer channels", "design": {"channel": "WS2", "host": "Al", "guest": "Ga", "share": 0.5, "nitrogen": 0}, "what": "one periodic stack of amorphous AlGaO₃ and monolayer WS₂, with two interfaces", "formula": "Al27Ga27W12H8O85S24", "method": "A stack is periodic, with one perfect trigonal prismatic sheet of 12 formula units between the two faces of a film of the insulator. The film was melted and quenched alone by the learned potential PET-MAD, with every mass set to 25 u, and four hydrogens on each face, which extra anions balance (two H₂O in an oxide). Restraints kept it within 21 Å, the anions apart, and each hydrogen on an anion near its face. That potential, with D3's dispersion, laid the sheet on the film and set the stack's height. Then r²SCAN+rVV10 relaxed its atoms for up to about eight steps at Γ, and r²SCAN at one other k-point lined up the sheet and the film's middle by the potentials at their atoms. The insulator's edges are medians over 6 cells of the glass alone, which PET-MAD quenched and r²SCAN relaxed. They are from PBE0 with 1/ε∞ of exact exchange, in one snapshot of PET-MAD's zero-point and 300 K vibrations. The sheet is cut from the 2H crystal, as r²SCAN+rVV10 relaxes that. Its edges are the free sheet's in HSE06, each moved as spin–orbit coupling moves r²SCAN's. The code is our DFT code, but for the crystal, the spin–orbit shifts and the glass's ε∞, which are VASP's.", "check_against_measurements": {"summary": "This method failed its check, against 20 barriers for holes by photoemission on MoS₂ and WS₂ of one or more layers. A change of insulator was 1.31 eV off (root mean square), where 0.5 was allowed and predicting no change gives 1.28. The values were 1.0 eV off, and the worst, one each of TiO₂ and ZnO, 2.5 eV. Three changes of channel on silica were 0.95 eV off, against 0.57. Six conduction edges by internal photoemission were from 0.4 eV too low to 1.4 eV too high. These figures are from before hydrogen was tethered to the anions in the melt. The channel's gap, which the barrier for electrons subtracts, is unchecked, as are the density, the permittivity and the bonds.", "properties": {}}, "caveats": ["The barriers rest on the dipoles of the film's faces, which the potential and the assumed amount of hydrogen set, and the standard errors leave that out. The potential feels no long-range field, and nothing keeps a film unpolarised. So a stack's barriers are for the film's middle, between faces whose own can differ by 2 eV. An insulator that is grown on a sheet may meet it quite differently, and its screening of the sheet's gap isn't included.", "A stack has a gap if r²SCAN gives it over 0.3 eV at its one k-point. The others are averaged in, and the mean is unsound if they are the majority.", "By our own rule, a cell is partly crystallised if its cations' strongest Bragg peak is over half a perfect crystal's. Glassy ones have 0.15 to 0.4 of it, and some lie between.", "The hybrid's gaps of these glasses can miss those of real films by about 2 eV either way. Silica's is 9.9 eV against a measured 8.9 (Afanas'ev and Stesmans, 2000).", "The quick quench leaves defects in some films, such as molecules of water, or silicon with under four anions."], "against_photoemission": "This very pair wasn't compared. In the check's Al₂O₃ on monolayer WS₂, the barrier for holes is 0.32 eV above one group's measured value. This design may miss by another amount.", "this_stack": {"electron_barrier_ev": 0.719, "hole_barrier_ev": 3.02, "r2scan_gap_at_one_k_point_ev": 2.457}, "mean_of_all_stacks": {"electron_barrier_ev": 0.627, "hole_barrier_ev": 3.11, "percent_with_a_gap": 100.0}, "partly_crystallised": false, "strongest_bragg_peak_of_the_cations": 0.237, "closest_pair_across_without_hydrogen": {"atoms": "S–O", "angstrom": 2.99}, "hydrogens_on_no_anion": 0, "oxygens_with_two_or_more_hydrogens": 1, "quench_ps": 14.4, "structure_from_learned_potential": {"lattice_angstrom": [[10.97, 0.0, 0.0], [-5.485, 9.5, 0.0], [0.0, 0.0, 27.03]], "sites_fractional": [["W", 0.1578, 0.6632, 0.0542], ["S", 0.8251, 0.3306, 0.9968], ["S", 0.8244, 0.3302, 0.1119], ["W", 0.3242, 0.9964, 0.0537], ["S", 0.9915, 0.6631, 0.9961], ["S", 0.991, 0.6645, 0.1118], ["W", 0.1581, 0.1631, 0.0536], ["S", 0.8246, 0.8302, 0.9956], ["S", 0.823, 0.8294, 0.1103], ["W", 0.3246, 0.4963, 0.0538], ["S", 0.9911, 0.1641, 0.9962], ["S", 0.9906, 0.1621, 0.1111], ["W", 0.4903, 0.8292, 0.0542], ["S", 0.1576, 0.4963, 0.9965], ["S", 0.1587, 0.4965, 0.1121], ["W", 0.4912, 0.3299, 0.0535], ["S", 0.1578, 0.9967, 0.9957], ["S", 0.1574, 0.997, 0.1112], ["W", 0.657, 0.6622, 0.0533], ["S", 0.3242, 0.33, 0.9958], ["S", 0.3242, 0.3296, 0.1113], ["W", 0.8242, 0.9964, 0.0534], ["S", 0.4904, 0.6635, 0.996], ["S", 0.4912, 0.6627, 0.1115], ["W", 0.6573, 0.1638, 0.054], ["S", 0.3245, 0.8294, 0.9963], ["S", 0.3245, 0.8305, 0.112], ["W", 0.8244, 0.4972, 0.054], ["S", 0.4914, 0.1628, 0.996], ["S", 0.4905, 0.1635, 0.1116], ["W", 0.9914, 0.83, 0.0534], ["S", 0.6583, 0.4962, 0.9957], ["S", 0.6572, 0.4969, 0.1115], ["W", 0.9917, 0.3304, 0.0545], ["S", 0.6563, 0.996, 0.9965], ["S", 0.6587, 0.9975, 0.1111], ["O", 0.1972, 0.9229, 0.7055], ["O", 0.6177, 0.5388, 0.7196], ["O", 0.4071, 0.6996, 0.5946], ["O", 0.0751, 0.604, 0.434], ["Al", 0.2802, 0.401, 0.6842], ["Ga", 0.0131, 0.3689, 0.2999], ["Al", 0.0314, 0.0245, 0.4652], ["O", 0.5832, 0.5825, 0.5533], ["Ga", 0.7422, 0.0626, 0.7001], ["O", 0.1295, 0.3293, 0.6476], ["O", 0.3476, 0.8435, 0.2679], ["Al", 0.0093, 0.8434, 0.5501], ["Al", 0.5589, 0.135, 0.769], ["O", 0.4482, 0.6868, 0.3994], ["O", 0.5987, 0.0994, 0.6011], ["O", 0.6555, 0.7409, 0.6434], ["Al", 0.0204, 0.3051, 0.7646], ["O", 0.669, 0.2949, 0.395], ["O", 0.6232, 0.3287, 0.7638], ["Ga", 0.6147, 0.7721, 0.2594], ["O", 0.9891, 0.2362, 0.8232], ["Al", 0.5239, 0.8214, 0.4454], ["O", 0.0615, 0.1924, 0.4504], ["Ga", 0.7364, 0.2829, 0.5925], ["O", 0.9395, 0.4248, 0.3534], ["O", 0.1476, 0.5357, 0.5321], ["O", 0.1811, 0.461, 0.4028], ["Ga", 0.7459, 0.602, 0.2925], ["O", 0.3697, 0.2693, 0.2866], ["O", 0.6272, 0.0125, 0.441], ["Al", 0.7593, 0.0541, 0.3209], ["O", 0.7999, 0.7995, 0.7441], ["O", 0.6587, 0.3939, 0.5777], ["O", 0.2386, 0.2218, 0.3888], ["Ga", 0.4709, 0.314, 0.605], ["O", 0.1946, 0.4153, 0.7434], ["O", 0.6083, 0.1123, 0.707], ["O", 0.8661, 0.3513, 0.647], ["O", 0.7561, 0.9594, 0.8168], ["Al", 0.9685, 0.4966, 0.686], ["Al", 0.2305, 0.0935, 0.7345], ["Al", 0.2978, 0.8993, 0.7618], ["O", 0.4176, 0.4357, 0.6303], ["O", 0.1508, 0.5562, 0.8262], ["Ga", 0.5332, 0.1169, 0.4241], ["O", 0.9028, 0.305, 0.4548], ["O", 0.8435, 0.6186, 0.4148], ["Ga", 0.9019, 0.9815, 0.7699], ["O", 0.8282, 0.0659, 0.6406], ["Al", 0.0084, 0.4336, 0.4108], ["Ga", 0.2308, 0.7217, 0.5176], ["O", 0.1575, 0.8464, 0.8088], ["O", 0.3622, 0.1369, 0.585], ["O", 0.8413, 0.7149, 0.5112], ["Ga", 0.4055, 0.9321, 0.331], ["Ga", 0.9332, 0.8958, 0.271], ["Ga", 0.0771, 0.6514, 0.7972], ["O", 0.4485, 0.6528, 0.2971], ["O", 0.7827, 0.9345, 0.2832], ["O", 0.1411, 0.527, 0.2707], ["Al", 0.7644, 0.9021, 0.6113], ["O", 0.597, 0.7365, 0.4793], ["O", 0.0881, 0.7623, 0.5087], ["Ga", 0.508, 0.6034, 0.3559], ["O", 0.9093, 0.1353, 0.7339], ["Ga", 0.3237, 0.0461, 0.5257], ["O", 0.6501, 0.8935, 0.5625], ["Ga", 0.8098, 0.6408, 0.7396], ["Al", 0.7611, 0.331, 0.3351], ["O", 0.3608, 0.896, 0.545], ["O", 0.9289, 0.75, 0.3099], ["O", 0.5855, 0.9769, 0.337], ["Al", 0.2614, 0.654, 0.4095], ["O", 0.9284, 0.6366, 0.6923], ["O", 0.392, 0.5998, 0.6875], ["Ga", 0.6599, 0.4578, 0.4125], ["O", 0.4126, 0.0825, 0.366], ["O", 0.2366, 0.7178, 0.7478], ["Al", 0.7489, 0.8309, 0.5195], ["O", 0.7222, 0.1952, 0.8011], ["Al", 0.955, 0.6444, 0.4689], ["Ga", 0.8396, 0.1122, 0.442], ["O", 0.1383, 0.21, 0.2063], ["Ga", 0.0539, 0.1119, 0.362], ["O", 0.3268, 0.2782, 0.7155], ["Al", 0.2878, 0.6682, 0.2937], ["O", 0.3394, 0.4354, 0.4774], ["O", 0.1284, 0.005, 0.5132], ["Ga", 0.8839, 0.7716, 0.3749], ["O", 0.3464, 0.7695, 0.4606], ["O", 0.8565, 0.4911, 0.5076], ["O", 0.8818, 0.2655, 0.561], ["O", 0.7041, 0.6778, 0.241], ["O", 0.2743, 0.7432, 0.3521], ["O", 0.085, 0.0329, 0.773], ["O", 0.8801, 0.8946, 0.5704], ["O", 0.4702, 0.9492, 0.7912], ["O", 0.8082, 0.2253, 0.2967], ["O", 0.0686, 0.8261, 0.6069], ["O", 0.0937, 0.2654, 0.3145], ["O", 0.378, 0.0931, 0.7615], ["O", 0.1308, 0.6323, 0.6581], ["O", 0.5195, 0.2565, 0.6644], ["O", 0.8696, 0.0886, 0.3746], ["O", 0.8506, 0.9726, 0.4784], ["O", 0.7699, 0.1675, 0.8964], ["O", 0.7033, 0.4289, 0.3058], ["Al", 0.0919, 0.7797, 0.6635], ["O", 0.6988, 0.6927, 0.3487], ["Ga", 0.2843, 0.5872, 0.7779], ["O", 0.4118, 0.8962, 0.6468], ["O", 0.985, 0.9113, 0.2072], ["Al", 0.8156, 0.1353, 0.8378], ["Ga", 0.3201, 0.7002, 0.6546], ["Al", 0.7935, 0.3842, 0.7912], ["Al", 0.2237, 0.3387, 0.4325], ["Ga", 0.5748, 0.8621, 0.7886], ["Ga", 0.1913, 0.2112, 0.2692], ["O", 0.9371, 0.4086, 0.7457], ["O", 0.5392, 0.8409, 0.215], ["Al", 0.5185, 0.3501, 0.7182], ["Ga", 0.9619, 0.2545, 0.6219], ["Al", 0.5067, 0.6133, 0.6071], ["Al", 0.7201, 0.5281, 0.5296], ["Al", 0.4962, 0.084, 0.654], ["Al", 0.4954, 0.9005, 0.5833], ["O", 0.4362, 0.1345, 0.4734], ["Ga", 0.5914, 0.6982, 0.7117], ["O", 0.8796, 0.5803, 0.7921], ["Al", 0.5062, 0.5506, 0.4921], ["O", 0.5029, 0.4339, 0.3767], ["O", 0.6104, 0.4736, 0.4755], ["O", 0.4778, 0.6701, 0.7839], ["O", 0.7992, 0.3944, 0.8617], ["Ga", 0.9712, 0.4104, 0.5156], ["O", 0.0048, 0.9389, 0.4052], ["O", 0.0851, 0.0351, 0.3045], ["O", 0.6232, 0.8814, 0.7212], ["Ga", 0.3877, 0.2431, 0.3504], ["H", 0.4257, 0.8694, 0.2437], ["H", 0.9083, 0.8363, 0.1893], ["H", 0.0818, 0.1111, 0.1974], ["H", 0.6088, 0.9126, 0.1937], ["H", 0.7885, 0.3079, 0.8815], ["H", 0.1081, 0.9002, 0.8036], ["H", 0.8516, 0.4791, 0.8808], ["H", 0.831, 0.1766, 0.9234]]}, "structure_after_r2scan": {"lattice_angstrom": [[10.97, 0.0, 0.0], [-5.485, 9.5, 0.0], [0.0, 0.0, 27.03]], "sites_fractional": [["W", 0.1238, 0.6794, 0.0532], ["S", 0.7904, 0.3471, 0.9953], ["S", 0.7905, 0.3465, 0.1113], ["W", 0.2909, 0.0129, 0.0527], ["S", 0.9573, 0.6796, 0.995], ["S", 0.9572, 0.6801, 0.1111], ["W", 0.1249, 0.1799, 0.0528], ["S", 0.7903, 0.8462, 0.9948], ["S", 0.7894, 0.8457, 0.1107], ["W", 0.2903, 0.5124, 0.0527], ["S", 0.9577, 0.1799, 0.9953], ["S", 0.9575, 0.1794, 0.1108], ["W", 0.4565, 0.8452, 0.0533], ["S", 0.1234, 0.5129, 0.9949], ["S", 0.1241, 0.5127, 0.1112], ["W", 0.4571, 0.3464, 0.0527], ["S", 0.1242, 0.0129, 0.9946], ["S", 0.1254, 0.0139, 0.1105], ["W", 0.6232, 0.679, 0.0528], ["S", 0.2908, 0.3464, 0.9945], ["S", 0.2908, 0.3462, 0.1109], ["W", 0.7903, 0.0128, 0.0529], ["S", 0.4567, 0.6794, 0.9948], ["S", 0.4563, 0.6779, 0.111], ["W", 0.6237, 0.1799, 0.053], ["S", 0.2904, 0.8454, 0.995], ["S", 0.2903, 0.8463, 0.1113], ["W", 0.7904, 0.5133, 0.0532], ["S", 0.4577, 0.1797, 0.9947], ["S", 0.4568, 0.1797, 0.1109], ["W", 0.9576, 0.8468, 0.0529], ["S", 0.6241, 0.513, 0.9948], ["S", 0.6231, 0.5127, 0.1111], ["W", 0.9572, 0.3467, 0.0532], ["S", 0.6222, 0.0117, 0.9954], ["S", 0.6239, 0.0132, 0.1109], ["O", 0.2039, 0.9143, 0.7038], ["O", 0.6304, 0.5333, 0.7202], ["O", 0.4141, 0.6992, 0.6008], ["O", 0.0812, 0.5972, 0.434], ["Al", 0.2934, 0.3944, 0.6836], ["Ga", 0.0168, 0.3614, 0.2997], ["Al", 0.0348, 0.019, 0.4651], ["O", 0.5857, 0.5764, 0.5546], ["Ga", 0.764, 0.0621, 0.7019], ["O", 0.1405, 0.324, 0.6482], ["O", 0.3487, 0.8369, 0.2679], ["Al", 0.013, 0.8383, 0.5495], ["Al", 0.5751, 0.1305, 0.7703], ["O", 0.4547, 0.6831, 0.3998], ["O", 0.6095, 0.1006, 0.601], ["O", 0.6663, 0.7375, 0.6445], ["Al", 0.0383, 0.3061, 0.766], ["O", 0.6738, 0.2903, 0.395], ["O", 0.6318, 0.3219, 0.7652], ["Ga", 0.6168, 0.7654, 0.2579], ["O", 0.007, 0.2447, 0.8254], ["Al", 0.5289, 0.8173, 0.446], ["O", 0.0664, 0.1857, 0.4467], ["Ga", 0.7492, 0.2827, 0.5931], ["O", 0.944, 0.419, 0.3534], ["O", 0.1553, 0.5347, 0.5325], ["O", 0.1887, 0.4567, 0.4026], ["Ga", 0.7484, 0.5956, 0.2924], ["O", 0.3706, 0.2625, 0.2853], ["O", 0.6317, 0.0082, 0.4412], ["Al", 0.7613, 0.0469, 0.3206], ["O", 0.8159, 0.7973, 0.7449], ["O", 0.6726, 0.3951, 0.5788], ["O", 0.2478, 0.2166, 0.3885], ["Ga", 0.4832, 0.3123, 0.6045], ["O", 0.2098, 0.412, 0.7429], ["O", 0.6333, 0.116, 0.7088], ["O", 0.8765, 0.3455, 0.6488], ["O", 0.7776, 0.9616, 0.8181], ["Al", 0.9811, 0.4928, 0.6862], ["Al", 0.2431, 0.0836, 0.7328], ["Al", 0.32, 0.8925, 0.7575], ["O", 0.4297, 0.4316, 0.632], ["O", 0.1827, 0.5708, 0.8192], ["Ga", 0.5377, 0.1115, 0.4226], ["O", 0.9097, 0.3005, 0.4549], ["O", 0.8495, 0.613, 0.4147], ["Ga", 0.92, 0.9776, 0.7712], ["O", 0.8416, 0.0636, 0.6413], ["Al", 0.015, 0.4272, 0.4103], ["Ga", 0.2372, 0.7209, 0.5182], ["O", 0.1699, 0.8286, 0.8009], ["O", 0.3629, 0.1449, 0.5807], ["O", 0.8455, 0.7115, 0.5118], ["Ga", 0.4077, 0.9258, 0.3307], ["Ga", 0.9366, 0.8915, 0.2716], ["Ga", 0.0738, 0.6341, 0.7989], ["O", 0.4518, 0.6485, 0.2972], ["O", 0.7835, 0.9263, 0.2833], ["O", 0.1433, 0.5206, 0.2707], ["Al", 0.7714, 0.8985, 0.6119], ["O", 0.6011, 0.7325, 0.4806], ["O", 0.0935, 0.7591, 0.5078], ["Ga", 0.5128, 0.5997, 0.3557], ["O", 0.9308, 0.1345, 0.7359], ["Ga", 0.3287, 0.044, 0.5248], ["O", 0.6542, 0.8885, 0.5642], ["Ga", 0.8193, 0.6361, 0.74], ["Al", 0.7658, 0.3252, 0.3351], ["O", 0.3664, 0.894, 0.5464], ["O", 0.9319, 0.7436, 0.3092], ["O", 0.5885, 0.9744, 0.3377], ["Al", 0.2677, 0.6491, 0.4098], ["O", 0.9396, 0.631, 0.6944], ["O", 0.4083, 0.5924, 0.6898], ["Ga", 0.6647, 0.4538, 0.4126], ["O", 0.4178, 0.0791, 0.3646], ["O", 0.2981, 0.7321, 0.735], ["Al", 0.754, 0.8285, 0.5203], ["O", 0.7398, 0.1939, 0.8019], ["Al", 0.9622, 0.6393, 0.4679], ["Ga", 0.842, 0.1068, 0.4415], ["O", 0.1198, 0.2007, 0.2106], ["Ga", 0.0585, 0.1087, 0.3641], ["O", 0.3378, 0.2699, 0.7158], ["Al", 0.2903, 0.6618, 0.2937], ["O", 0.345, 0.4305, 0.4769], ["O", 0.1315, 0.0004, 0.513], ["Ga", 0.8899, 0.766, 0.3743], ["O", 0.3517, 0.7662, 0.4607], ["O", 0.8635, 0.4878, 0.507], ["O", 0.8941, 0.2656, 0.5615], ["O", 0.7007, 0.6656, 0.2408], ["O", 0.2781, 0.7372, 0.3524], ["O", 0.1021, 0.0235, 0.7742], ["O", 0.8861, 0.8921, 0.5705], ["O", 0.4882, 0.9479, 0.7933], ["O", 0.8127, 0.2191, 0.2966], ["O", 0.067, 0.8131, 0.6061], ["O", 0.1025, 0.2651, 0.3176], ["O", 0.3942, 0.0834, 0.7569], ["O", 0.1396, 0.627, 0.6579], ["O", 0.5327, 0.2532, 0.6642], ["O", 0.8704, 0.0809, 0.3743], ["O", 0.8553, 0.9705, 0.4791], ["O", 0.7812, 0.1665, 0.8974], ["O", 0.708, 0.4231, 0.3057], ["Al", 0.0988, 0.7722, 0.6623], ["O", 0.7036, 0.6861, 0.3494], ["Ga", 0.3134, 0.5917, 0.7709], ["O", 0.4264, 0.902, 0.6488], ["O", 0.9815, 0.9018, 0.2074], ["Al", 0.8342, 0.1368, 0.8399], ["Ga", 0.335, 0.7067, 0.6642], ["Al", 0.801, 0.3789, 0.793], ["Al", 0.232, 0.3339, 0.4313], ["Ga", 0.5951, 0.8627, 0.7901], ["Ga", 0.1905, 0.2044, 0.2705], ["O", 0.9545, 0.4129, 0.7483], ["O", 0.5433, 0.8385, 0.2146], ["Al", 0.5293, 0.3445, 0.7185], ["Ga", 0.9742, 0.2518, 0.6216], ["Al", 0.5128, 0.6105, 0.6095], ["Al", 0.7277, 0.5255, 0.5298], ["Al", 0.5213, 0.0863, 0.6571], ["Al", 0.4987, 0.8953, 0.5856], ["O", 0.4403, 0.1274, 0.4721], ["Ga", 0.6051, 0.6954, 0.713], ["O", 0.8838, 0.5743, 0.7946], ["Al", 0.5107, 0.5457, 0.4933], ["O", 0.5087, 0.4296, 0.3759], ["O", 0.6165, 0.4706, 0.476], ["O", 0.5044, 0.6705, 0.784], ["O", 0.8104, 0.3913, 0.8629], ["Ga", 0.9796, 0.4087, 0.5151], ["O", 0.0077, 0.9318, 0.4057], ["O", 0.0856, 0.0294, 0.3061], ["O", 0.6413, 0.8819, 0.7224], ["Ga", 0.3946, 0.2398, 0.349], ["H", 0.4244, 0.8636, 0.2428], ["H", 0.9037, 0.8244, 0.1907], ["H", 0.0707, 0.1035, 0.1993], ["H", 0.613, 0.9128, 0.1942], ["H", 0.7962, 0.3045, 0.8838], ["H", 0.1245, 0.8879, 0.7966], ["H", 0.8269, 0.47, 0.8833], ["H", 0.8326, 0.169, 0.9267]]}, "definitions": "The barrier for holes is the channel's valence edge less the insulator's, and that for electrons is the insulator's conduction edge less the channel's. By our own rule, the glass's valence edge passes over one filled level for every 20 anions, which in oxides usually puts it 0.2 to 0.7 eV under the highest, and with nitrogen can put it further. Its conduction edge passes over up to as many empty levels that are spread over fewer than ten atoms.", "run_times": ["r²SCAN and HSE06 on the channel in our DFT code, 2 runs (3 to 12 atoms): 22 to 28 s each on 16 vCPUs (AMD EPYC, Intel Xeon).", "melt, quench and vibrations of the glass with PET-MAD, 6 runs (125 atoms): 2,563 to 3,198 s each on 4 vCPUs (AMD EPYC).", "r²SCAN relaxation of the glass in our DFT code, 6 runs (125 atoms): 83 to 258 s each on 16 vCPUs (AMD EPYC).", "levels of the glass in our DFT code, once with HSE06 and twice with dielectric-dependent PBE0, 6 runs (125 atoms): 264 to 330 s each on 16 vCPUs (AMD EPYC).", "melt and quench of the film with PET-MAD, 16 runs (147 atoms): 2,239 to 4,071 s each on 4 vCPUs (AMD EPYC).", "relaxation of the sheet on the film with PET-MAD and D3, 16 runs (183 atoms): 421 to 1,337 s each on 4 vCPUs (AMD EPYC).", "r²SCAN+rVV10 relaxation of the stack in our DFT code, 16 runs (183 atoms): 69 to 133 s each on 16 vCPUs (AMD EPYC, Intel Xeon)."]}